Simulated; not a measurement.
{"formula": "CsTaV2O8", "space_group": "P2_1/m", "property": "spin–orbit splittings at the band edges", "method": {"name": "r²SCAN with spin–orbit coupling", "program": "dft", "known_error": "In our tests on 11 semiconductors with no atom heavier than tellurium, r²SCAN's split-off energies were typically 5% under the measured ones (in Carrier and Wei, arXiv:cond-mat/0403409), while its gaps are usually too narrow, and its spin splittings have had only one test against measurement (Sakano et al., arXiv:1205.3005)."}, "notes": ["The bands, and so the gap, were made self-consistent with spin–orbit coupling, with no atom moved.", "The crystal has an inversion, which with time reversal keeps every level twofold, so no band's spins are split.", "Coordinates of k are in the reciprocal axes of the conventional cell.", "The remaining notes are on the crystal's structure and ground state.", "In a chromate or an alkali metal's vanadate, the gap in r²SCAN can be too wide, as four were by 15 to 23% in our tests."], "values": {"r²SCAN_gap_without_the_coupling_eV": 3.13, "r²SCAN_gap_with_the_coupling_eV": 3.12, "valence_top_at": "zone-boundary point k = (0.5, 0, −0.5)", "conduction_bottom_at": "near k = (0.5, 0.48, −0.29)", "valence_spin_splitting_meV": 0, "valence_spin_splitting_coefficient_α_eV_Å": 0, "conduction_spin_splitting_meV": 0, "conduction_spin_splitting_coefficient_α_eV_Å": 0}, "structure": {"cell": {"a": 9.092, "b": 5.637, "c": 16.68, "beta": 105.85}, "sites": [["Cs", "2e", 0.0072, 0.25, 0.1092], ["Cs", "2e", 0.4666, 0.25, 0.3813], ["Ta", "2e", 0.5759, 0.25, 0.153], ["Ta", "2e", 0.9095, 0.25, 0.3487], ["V", "2e", 0.2084, 0.25, 0.5406], ["V", "2e", 0.292, 0.25, 0.9453], ["V", "2e", 0.6594, 0.25, 0.8387], ["V", "2e", 0.8921, 0.25, 0.7057], ["O", "2e", 0.1125, 0.25, 0.4364], ["O", "2e", 0.1185, 0.25, 0.9533], ["O", "2e", 0.3905, 0.25, 0.5494], ["O", "2e", 0.4188, 0.25, 0.0424], ["O", "2e", 0.7304, 0.25, 0.9378], ["O", "2e", 0.7216, 0.25, 0.2608], ["O", "2e", 0.7541, 0.25, 0.6219], ["O", "2e", 0.8168, 0.25, 0.7937], ["O", "4f", -0.0006, 0.0055, 0.2895], ["O", "4f", 0.1639, 0.5039, 0.5894], ["O", "4f", 0.3142, 0.5018, 0.888], ["O", "4f", 0.448, 0.0057, 0.1911]], "relaxed_in": "r²SCAN", "starting_structure": "a calculated one from the Materials Project"}, "ground_state": {"method": "r²SCAN", "program": "dft", "energy_above_hull_meV_per_atom": 5, "magnetic_order": "none"}, "notes_on_the_results": {"notes": ["Without the coupling, neither edge is a threefold level that lies clear of the other bands, so no split-off energy is given.", "The remaining notes are on the crystal's structure and ground state.", "The crystal lies 5 meV per atom above another structure of this formula, one from Alexandria in space group P-3m1."]}, "run_times": {"this_property": ["r²SCAN+SOC single point with band energies (48 atoms, 12 k-points, with a search for the band edges over many further k-points): 40 s on 16 vCPUs (AMD EPYC)."]}}